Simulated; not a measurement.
{"material": "amorphous Sc₁O₀.₉₁N₀.₃₉ on monolayer WSe₂", "family": "amorphous insulators on monolayer channels", "design": {"channel": "WSe2", "host": "Sc", "guest": null, "share": 0.1, "nitrogen": 0.3}, "what": "one periodic stack of amorphous Sc₁O₀.₉₁N₀.₃₉ and monolayer WSe₂, with two interfaces", "formula": "Sc57W12H8N23O55Se24", "method": "A stack is periodic, with one perfect trigonal prismatic sheet of 12 formula units between the two faces of a film of the insulator. The film was melted and quenched alone by the learned potential PET-MAD, with every mass set to 25 u, and four hydrogens on each face, which extra anions balance (two H₂O in an oxide). Restraints kept it within 21 Å, the anions apart, and each hydrogen on an anion near its face. That potential, with D3's dispersion, laid the sheet on the film and set the stack's height. Then r²SCAN+rVV10 relaxed its atoms for up to about eight steps at Γ, and r²SCAN at one other k-point lined up the sheet and the film's middle by the potentials at their atoms. The insulator's edges are medians over 6 cells of the glass alone, which PET-MAD quenched and r²SCAN relaxed. They are from PBE0 with 1/ε∞ of exact exchange, in one snapshot of PET-MAD's zero-point and 300 K vibrations. The sheet is cut from the 2H crystal, as r²SCAN+rVV10 relaxes that. Its edges are the free sheet's in HSE06, each moved as spin–orbit coupling moves r²SCAN's. The code is our DFT code, but for the crystal, the spin–orbit shifts and the glass's ε∞, which are VASP's.", "check_against_measurements": {"summary": "This method failed its check, against 20 barriers for holes by photoemission on MoS₂ and WS₂ of one or more layers. A change of insulator was 1.31 eV off (root mean square), where 0.5 was allowed and predicting no change gives 1.28. The values were 1.0 eV off, and the worst, one each of TiO₂ and ZnO, 2.5 eV. Three changes of channel on silica were 0.95 eV off, against 0.57. Six conduction edges by internal photoemission were from 0.4 eV too low to 1.4 eV too high. These figures are from before hydrogen was tethered to the anions in the melt. The channel's gap, which the barrier for electrons subtracts, is unchecked, as are the density, the permittivity and the bonds.", "properties": {}}, "caveats": ["The barriers rest on the dipoles of the film's faces, which the potential and the assumed amount of hydrogen set, and the standard errors leave that out. The potential feels no long-range field, and nothing keeps a film unpolarised. So a stack's barriers are for the film's middle, between faces whose own can differ by 2 eV. An insulator that is grown on a sheet may meet it quite differently, and its screening of the sheet's gap isn't included.", "A stack has a gap if r²SCAN gives it over 0.3 eV at its one k-point. The others are averaged in, and the mean is unsound if they are the majority.", "By our own rule, a cell is partly crystallised if its cations' strongest Bragg peak is over half a perfect crystal's. Glassy ones have 0.15 to 0.4 of it, and some lie between.", "The hybrid's gaps of these glasses can miss those of real films by about 2 eV either way. Silica's is 9.9 eV against a measured 8.9 (Afanas'ev and Stesmans, 2000).", "The quick quench leaves defects in some films, such as molecules of water, or silicon with under four anions."], "this_stack": {"electron_barrier_ev": 2.044, "hole_barrier_ev": 0.162, "r2scan_gap_at_one_k_point_ev": 1.402}, "mean_of_all_stacks": {"electron_barrier_ev": 1.882, "hole_barrier_ev": 0.324, "percent_with_a_gap": 100.0}, "partly_crystallised": false, "strongest_bragg_peak_of_the_cations": 0.317, "closest_pair_across_without_hydrogen": {"atoms": "Se–N", "angstrom": 3.07}, "hydrogens_on_no_anion": 0, "quench_ps": 14.7, "structure_from_learned_potential": {"lattice_angstrom": [[11.424, 0.0, 0.0], [-5.712, 9.894, 0.0], [0.0, 0.0, 24.039]], "sites_fractional": [["W", 0.133, 0.64, 0.0712], ["Se", 0.8038, 0.3094, 0.0022], ["Se", 0.801, 0.3082, 0.1414], ["W", 0.302, 0.9748, 0.0704], ["Se", 0.9678, 0.6419, 0.0025], ["Se", 0.969, 0.6408, 0.1417], ["W", 0.1358, 0.1431, 0.0726], ["Se", 0.8014, 0.8085, 0.0043], ["Se", 0.803, 0.8086, 0.1423], ["W", 0.3025, 0.476, 0.0726], ["Se", 0.9675, 0.1405, 0.0038], ["Se", 0.9698, 0.1422, 0.1425], ["W", 0.4696, 0.809, 0.0715], ["Se", 0.1334, 0.4723, 0.0038], ["Se", 0.1351, 0.4755, 0.1415], ["W", 0.4702, 0.3115, 0.0709], ["Se", 0.1333, 0.9751, 0.0033], ["Se", 0.1374, 0.9751, 0.1409], ["W", 0.6358, 0.6419, 0.0728], ["Se", 0.3023, 0.3108, 0.0032], ["Se", 0.3038, 0.31, 0.1413], ["W", 0.8029, 0.9757, 0.073], ["Se", 0.47, 0.6426, 0.0034], ["Se", 0.4689, 0.6431, 0.1416], ["W", 0.6376, 0.1431, 0.0709], ["Se", 0.3013, 0.8064, 0.0022], ["Se", 0.2998, 0.8064, 0.1387], ["W", 0.8024, 0.4752, 0.0719], ["Se", 0.4701, 0.1425, 0.0018], ["Se", 0.4687, 0.1441, 0.1383], ["W", 0.9683, 0.8075, 0.0727], ["Se", 0.637, 0.4773, 0.0021], ["Se", 0.6358, 0.4749, 0.1411], ["W", 0.9674, 0.3071, 0.0728], ["Se", 0.6376, 0.9756, 0.0025], ["Se", 0.6354, 0.9761, 0.1407], ["O", 0.2322, 0.1267, 0.6945], ["Sc", 0.1213, 0.1638, 0.3163], ["Sc", 0.4221, 0.3003, 0.7514], ["Sc", 0.1491, 0.3581, 0.5212], ["Sc", 0.5394, 0.1133, 0.7065], ["O", 0.2479, 0.1431, 0.2631], ["Sc", 0.8191, 0.2904, 0.6239], ["Sc", 0.9079, 0.2766, 0.3777], ["O", 0.869, 0.3181, 0.8422], ["O", 0.2495, 0.6818, 0.3635], ["N", 0.0454, 0.7989, 0.7214], ["Sc", 0.5959, 0.6121, 0.7537], ["O", 0.2985, 0.5175, 0.8838], ["O", 0.0357, 0.6699, 0.4047], ["N", 0.3747, 0.0336, 0.3514], ["O", 0.4123, 0.1233, 0.7828], ["O", 0.8232, 0.9043, 0.4872], ["O", 0.7658, 0.7898, 0.7782], ["O", 0.2888, 0.1511, 0.8904], ["O", 0.7253, 0.2655, 0.752], ["Sc", 0.2076, 0.9372, 0.6412], ["Sc", 0.8851, 0.6388, 0.4601], ["Sc", 0.2409, 0.9413, 0.7582], ["Sc", 0.4342, 0.1047, 0.8662], ["O", 0.0199, 0.9291, 0.6135], ["Sc", 0.3258, 0.7198, 0.8455], ["Sc", 0.0591, 0.4105, 0.8639], ["O", 0.8374, 0.6645, 0.6046], ["O", 0.544, 0.3733, 0.3857], ["O", 0.9925, 0.8158, 0.5061], ["Sc", 0.2218, 0.866, 0.3938], ["O", 0.0952, 0.2319, 0.8839], ["Sc", 0.866, 0.0936, 0.512], ["Sc", 0.0659, 0.6259, 0.3268], ["N", 0.2628, 0.3052, 0.7895], ["N", 0.1076, 0.8179, 0.3089], ["O", 0.4949, 0.4537, 0.6021], ["O", 0.9549, 0.8396, 0.8854], ["O", 0.7005, 0.2076, 0.3731], ["N", 0.2066, 0.0067, 0.4508], ["N", 0.9645, 0.4777, 0.668], ["Sc", 0.9328, 0.7848, 0.8009], ["N", 0.2813, 0.2777, 0.3633], ["O", 0.5994, 0.9379, 0.3329], ["Sc", 0.7373, 0.402, 0.8108], ["O", 0.4852, 0.4813, 0.2654], ["O", 0.2774, 0.4932, 0.5819], ["N", 0.4538, 0.9301, 0.8701], ["N", 0.0986, 0.4729, 0.7842], ["N", 0.5785, 0.7949, 0.6805], ["Sc", 0.7418, 0.9367, 0.7387], ["Sc", 0.5979, 0.3866, 0.4714], ["O", 0.9214, 0.9846, 0.7019], ["O", 0.0019, 0.575, 0.5126], ["O", 0.0912, 0.9915, 0.8043], ["Sc", 0.6653, 0.472, 0.6332], ["O", 0.1378, 0.6151, 0.8898], ["Sc", 0.0545, 0.6182, 0.7433], ["Sc", 0.4597, 0.7665, 0.3725], ["Sc", 0.858, 0.8305, 0.5587], ["N", 0.3113, 0.5507, 0.4683], ["Sc", 0.621, 0.914, 0.6079], ["O", 0.7722, 0.8218, 0.2954], ["O", 0.9042, 0.5925, 0.801], ["O", 0.5814, 0.4461, 0.7961], ["O", 0.0615, 0.1469, 0.4883], ["O", 0.4846, 0.9334, 0.5532], ["Sc", 0.727, 0.3995, 0.3493], ["N", 0.9774, 0.314, 0.5685], ["N", 0.7362, 0.3725, 0.5734], ["O", 0.9943, 0.9962, 0.3579], ["O", 0.9246, 0.4339, 0.3327], ["Sc", 0.4609, 0.5223, 0.529], ["Sc", 0.4162, 0.801, 0.7235], ["O", 0.728, 0.1545, 0.5059], ["O", 0.154, 0.774, 0.5938], ["O", 0.2441, 0.7712, 0.783], ["O", 0.6407, 0.1094, 0.6348], ["N", 0.4339, 0.9611, 0.2448], ["O", 0.8588, 0.1138, 0.7828], ["O", 0.1873, 0.2293, 0.5848], ["N", 0.8225, 0.9934, 0.5883], ["Sc", 0.2407, 0.1566, 0.5167], ["O", 0.7889, 0.5907, 0.3181], ["Sc", 0.2651, 0.9787, 0.274], ["N", 0.5505, 0.8493, 0.4437], ["Sc", 0.1509, 0.5846, 0.4452], ["Sc", 0.1206, 0.4362, 0.639], ["O", 0.6217, 0.2401, 0.8611], ["O", 0.5215, 0.2838, 0.6771], ["N", 0.5961, 0.2798, 0.2814], ["N", 0.0662, 0.2766, 0.6939], ["Sc", 0.6986, 0.1278, 0.82], ["Sc", 0.8653, 0.369, 0.506], ["O", 0.5281, 0.7181, 0.5653], ["N", 0.3845, 0.3356, 0.4825], ["Sc", 0.3506, 0.2475, 0.629], ["Sc", 0.2683, 0.4762, 0.7521], ["Sc", 0.9359, 0.3087, 0.7488], ["Sc", 0.1922, 0.8741, 0.5206], ["Sc", 0.5575, 0.0914, 0.312], ["Sc", 0.3731, 0.1702, 0.41], ["N", 0.655, 0.5895, 0.4898], ["Sc", 0.9748, 0.6032, 0.5957], ["Sc", 0.2925, 0.3305, 0.8703], ["O", 0.7837, 0.4364, 0.4415], ["Sc", 0.8018, 0.9915, 0.3364], ["N", 0.9442, 0.1842, 0.3073], ["O", 0.8212, 0.0831, 0.4141], ["Sc", 0.6327, 0.6226, 0.3046], ["O", 0.4297, 0.4745, 0.7073], ["Sc", 0.6759, 0.7468, 0.4437], ["O", 0.5909, 0.9875, 0.7568], ["Sc", 0.4413, 0.603, 0.6413], ["O", 0.8525, 0.7673, 0.4088], ["O", 0.7169, 0.6044, 0.6973], ["N", 0.3296, 0.0844, 0.577], ["Sc", 0.0016, 0.9652, 0.4427], ["Sc", 0.3837, 0.4438, 0.411], ["Sc", 0.6319, 0.0632, 0.4355], ["Sc", 0.9209, 0.7951, 0.3294], ["O", 0.421, 0.6643, 0.7861], ["Sc", 0.8907, 0.7924, 0.6781], ["Sc", 0.4248, 0.3056, 0.2966], ["Sc", 0.0051, 0.1028, 0.6299], ["Sc", 0.5367, 0.1252, 0.5552], ["O", 0.5357, 0.6385, 0.3737], ["Sc", 0.0896, 0.0505, 0.8825], ["O", 0.0159, 0.3759, 0.449], ["O", 0.5163, 0.1686, 0.4709], ["Sc", 0.094, 0.1419, 0.748], ["Sc", 0.4199, 0.7648, 0.5069], ["O", 0.2644, 0.7886, 0.4698], ["N", 0.3556, 0.9403, 0.693], ["O", 0.2825, 0.6035, 0.6839], ["H", 0.4753, 0.0015, 0.2074], ["H", 0.6386, 0.3201, 0.2437], ["H", 0.9363, 0.2342, 0.2735], ["H", 0.4338, 0.8722, 0.2468], ["H", 0.4846, 0.9276, 0.9101], ["H", 0.0786, 0.6522, 0.8889], ["H", 0.8982, 0.7885, 0.9162], ["H", 0.3027, 0.5338, 0.9235]]}, "structure_after_r2scan": {"lattice_angstrom": [[11.424, 0.0, 0.0], [-5.712, 9.894, 0.0], [0.0, 0.0, 24.039]], "sites_fractional": [["W", 0.116, 0.6281, 0.0728], ["Se", 0.7847, 0.295, 0.0035], ["Se", 0.7835, 0.2951, 0.1433], ["W", 0.2846, 0.9614, 0.0726], ["Se", 0.9501, 0.6284, 0.0033], ["Se", 0.9501, 0.6278, 0.143], ["W", 0.1187, 0.1309, 0.0739], ["Se", 0.7829, 0.7943, 0.0047], ["Se", 0.785, 0.7946, 0.1439], ["W", 0.2847, 0.4635, 0.0744], ["Se", 0.9502, 0.1273, 0.0043], ["Se", 0.9519, 0.1284, 0.144], ["W", 0.45, 0.7956, 0.0737], ["Se", 0.1155, 0.4597, 0.005], ["Se", 0.1162, 0.4621, 0.1433], ["W", 0.4513, 0.2977, 0.0728], ["Se", 0.1172, 0.9631, 0.0045], ["Se", 0.1184, 0.9621, 0.1427], ["W", 0.6178, 0.6285, 0.0744], ["Se", 0.2849, 0.2991, 0.0045], ["Se", 0.2857, 0.2976, 0.1435], ["W", 0.786, 0.9616, 0.074], ["Se", 0.4525, 0.6304, 0.0052], ["Se", 0.4514, 0.6301, 0.144], ["W", 0.6183, 0.1296, 0.0732], ["Se", 0.2833, 0.7938, 0.0032], ["Se", 0.281, 0.7931, 0.1422], ["W", 0.784, 0.4615, 0.0731], ["Se", 0.4519, 0.1294, 0.0034], ["Se", 0.45, 0.1315, 0.1412], ["W", 0.9502, 0.7944, 0.0736], ["Se", 0.6183, 0.4636, 0.0034], ["Se", 0.6181, 0.4616, 0.1432], ["W", 0.9494, 0.2933, 0.0741], ["Se", 0.619, 0.9622, 0.0044], ["Se", 0.62, 0.9622, 0.1422], ["O", 0.2355, 0.1315, 0.6938], ["Sc", 0.1305, 0.1682, 0.3154], ["Sc", 0.4259, 0.3045, 0.7509], ["Sc", 0.1564, 0.3636, 0.5198], ["Sc", 0.5436, 0.1178, 0.7067], ["O", 0.2584, 0.1496, 0.2623], ["Sc", 0.8235, 0.2929, 0.6207], ["Sc", 0.9142, 0.279, 0.3776], ["O", 0.8686, 0.3252, 0.8438], ["O", 0.2569, 0.685, 0.3638], ["N", 0.0475, 0.8029, 0.7205], ["Sc", 0.5992, 0.6167, 0.7538], ["O", 0.2934, 0.516, 0.8853], ["O", 0.0434, 0.678, 0.4036], ["N", 0.385, 0.0387, 0.3518], ["O", 0.4136, 0.1258, 0.7823], ["O", 0.8298, 0.9094, 0.4866], ["O", 0.7652, 0.7944, 0.7806], ["O", 0.2904, 0.1544, 0.892], ["O", 0.7279, 0.2713, 0.7527], ["Sc", 0.2121, 0.9416, 0.6408], ["Sc", 0.8926, 0.6452, 0.4583], ["Sc", 0.2423, 0.944, 0.7577], ["Sc", 0.4315, 0.1031, 0.8648], ["O", 0.0239, 0.9317, 0.6128], ["Sc", 0.3113, 0.711, 0.8446], ["Sc", 0.0574, 0.4069, 0.8627], ["O", 0.8414, 0.6657, 0.6038], ["O", 0.551, 0.3786, 0.3844], ["O", 0.9986, 0.8217, 0.505], ["Sc", 0.2302, 0.8695, 0.3943], ["O", 0.0935, 0.2292, 0.8845], ["Sc", 0.8729, 0.0976, 0.5109], ["Sc", 0.0743, 0.6289, 0.3268], ["N", 0.265, 0.3081, 0.7896], ["N", 0.1177, 0.822, 0.3074], ["O", 0.5011, 0.4587, 0.6025], ["O", 0.9564, 0.8412, 0.8855], ["O", 0.7068, 0.211, 0.3731], ["N", 0.2138, 0.0108, 0.45], ["N", 0.9655, 0.4775, 0.6675], ["Sc", 0.9332, 0.7878, 0.7998], ["N", 0.2893, 0.2831, 0.3631], ["O", 0.608, 0.9407, 0.3311], ["Sc", 0.7391, 0.4055, 0.8124], ["O", 0.4975, 0.4863, 0.264], ["O", 0.2853, 0.4964, 0.5818], ["N", 0.4252, 0.9162, 0.8729], ["N", 0.1014, 0.4756, 0.7839], ["N", 0.5837, 0.7979, 0.682], ["Sc", 0.7462, 0.9409, 0.7387], ["Sc", 0.6072, 0.3915, 0.4741], ["O", 0.9252, 0.987, 0.7016], ["O", 0.0055, 0.5801, 0.5115], ["O", 0.0939, 0.9945, 0.8038], ["Sc", 0.6703, 0.4749, 0.6335], ["O", 0.123, 0.6064, 0.8904], ["Sc", 0.0556, 0.6237, 0.7423], ["Sc", 0.4672, 0.771, 0.3714], ["Sc", 0.8613, 0.8316, 0.5573], ["N", 0.3189, 0.5559, 0.4685], ["Sc", 0.626, 0.9188, 0.6077], ["O", 0.7802, 0.824, 0.294], ["O", 0.9067, 0.5967, 0.8011], ["O", 0.5844, 0.4494, 0.7963], ["O", 0.0689, 0.1522, 0.4871], ["O", 0.4934, 0.9401, 0.5523], ["Sc", 0.7354, 0.4042, 0.3497], ["N", 0.9853, 0.3228, 0.5668], ["N", 0.735, 0.3716, 0.5702], ["O", 0.0032, 0.0003, 0.3564], ["O", 0.9322, 0.4374, 0.3332], ["Sc", 0.4685, 0.5279, 0.5294], ["Sc", 0.4204, 0.8042, 0.7248], ["O", 0.7373, 0.1606, 0.5049], ["O", 0.1571, 0.7774, 0.5938], ["O", 0.2404, 0.7713, 0.7818], ["O", 0.6472, 0.1132, 0.6355], ["N", 0.4363, 0.9591, 0.2442], ["O", 0.8679, 0.1248, 0.7805], ["O", 0.1923, 0.2329, 0.584], ["N", 0.8278, 0.9974, 0.5877], ["Sc", 0.2478, 0.1621, 0.5165], ["O", 0.7981, 0.5945, 0.318], ["Sc", 0.2752, 0.9854, 0.2754], ["N", 0.5573, 0.8545, 0.443], ["Sc", 0.1592, 0.589, 0.4445], ["Sc", 0.1266, 0.4414, 0.6373], ["O", 0.6205, 0.2357, 0.8613], ["O", 0.5267, 0.2879, 0.677], ["N", 0.6037, 0.2811, 0.2805], ["N", 0.0728, 0.2827, 0.6926], ["Sc", 0.7092, 0.1387, 0.8173], ["Sc", 0.8729, 0.3744, 0.5037], ["O", 0.5345, 0.7233, 0.5657], ["N", 0.3944, 0.3408, 0.4827], ["Sc", 0.3548, 0.2526, 0.6289], ["Sc", 0.2711, 0.4794, 0.7507], ["Sc", 0.9421, 0.3181, 0.7442], ["Sc", 0.1973, 0.8785, 0.5203], ["Sc", 0.5669, 0.0951, 0.3122], ["Sc", 0.3842, 0.1754, 0.4107], ["N", 0.6636, 0.5965, 0.4897], ["Sc", 0.9797, 0.6068, 0.5943], ["Sc", 0.2917, 0.3315, 0.8699], ["O", 0.7897, 0.4417, 0.4402], ["Sc", 0.8105, 0.9949, 0.3352], ["N", 0.9523, 0.1884, 0.3062], ["O", 0.8283, 0.0852, 0.4127], ["Sc", 0.6422, 0.6266, 0.3059], ["O", 0.4339, 0.4776, 0.7074], ["Sc", 0.6838, 0.7534, 0.443], ["O", 0.5945, 0.9916, 0.7582], ["Sc", 0.4457, 0.6065, 0.6411], ["O", 0.8579, 0.7735, 0.4073], ["O", 0.7222, 0.6109, 0.6975], ["N", 0.3345, 0.088, 0.5767], ["Sc", 0.0091, 0.971, 0.4418], ["Sc", 0.3942, 0.4487, 0.4111], ["Sc", 0.6369, 0.0669, 0.4362], ["Sc", 0.9305, 0.7997, 0.3285], ["O", 0.4183, 0.6644, 0.787], ["Sc", 0.8941, 0.7963, 0.6762], ["Sc", 0.4352, 0.3117, 0.2973], ["Sc", 0.0108, 0.105, 0.6293], ["Sc", 0.5431, 0.1314, 0.5555], ["O", 0.5433, 0.6439, 0.3737], ["Sc", 0.0914, 0.0505, 0.8813], ["O", 0.0232, 0.3806, 0.4484], ["O", 0.5242, 0.1739, 0.4706], ["Sc", 0.0961, 0.1464, 0.7475], ["Sc", 0.4266, 0.7699, 0.5066], ["O", 0.2703, 0.7919, 0.4701], ["N", 0.3601, 0.944, 0.6931], ["O", 0.2871, 0.6075, 0.6832], ["H", 0.4882, 0.9996, 0.2087], ["H", 0.6492, 0.3311, 0.2446], ["H", 0.9456, 0.2422, 0.2736], ["H", 0.4348, 0.87, 0.2488], ["H", 0.4692, 0.9174, 0.9104], ["H", 0.0592, 0.6341, 0.879], ["H", 0.9015, 0.7829, 0.9151], ["H", 0.2922, 0.5324, 0.9247]]}, "definitions": "The barrier for holes is the channel's valence edge less the insulator's, and that for electrons is the insulator's conduction edge less the channel's. By our own rule, the glass's valence edge passes over one filled level for every 20 anions, which in oxides usually puts it 0.2 to 0.7 eV under the highest, and with nitrogen can put it further. Its conduction edge passes over up to as many empty levels that are spread over fewer than ten atoms.", "run_times": ["r²SCAN and HSE06 on the channel in our DFT code, 2 runs (3 to 12 atoms): 24 to 45 s each on 16 vCPUs (AMD EPYC, Intel Xeon).", "melt, quench and vibrations of the glass with PET-MAD, 6 runs (106 atoms): 2,208 to 2,354 s each on 4 vCPUs (AMD EPYC).", "r²SCAN relaxation of the glass in our DFT code, 6 runs (106 atoms): 88 to 335 s each on 16 vCPUs (AMD EPYC, Intel Xeon).", "levels of the glass in our DFT code, once with HSE06 and twice with dielectric-dependent PBE0, 6 runs (106 atoms): 229 to 548 s each on 16 vCPUs (AMD EPYC, Intel Xeon).", "melt and quench of the film with PET-MAD, 16 runs (143 atoms): 2,053 to 2,684 s each on 4 vCPUs (AMD EPYC).", "relaxation of the sheet on the film with PET-MAD and D3, 16 runs (179 atoms): 189 to 720 s each on 4 vCPUs (AMD EPYC).", "r²SCAN+rVV10 relaxation of the stack in our DFT code, 16 runs (179 atoms): 80 to 306 s each on 16 vCPUs (AMD EPYC, Intel Xeon)."]}